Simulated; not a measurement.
{"material": "amorphous SiO₂/largely crystalline HfO₂ with an oxide layer of 50% Be and 50% Cs", "family": "dipole layers between amorphous silica and largely crystalline hafnia", "design": {"dopant": "Cs", "codopant": "Be", "share": 50}, "added_cations_1e14_per_cm2": {"Be": 3.63, "Cs": 3.63}, "method": "Learned potentials made this structure. NEP89 quenched the two films, and PET-MAD relaxed them, and then, with every mass set to 25 u, melted the middle of the stack at 5000 K, held it at 3200 K for 4.5 ps, cooled it to 1400 K in 9 ps and then to 100 K, and relaxed it. r²SCAN at 500 eV (PAW, Γ point, dipole correction) then relaxed it for up to 12 steps, towards 0.12 eV/Å. Atoms tagged 0 stayed where the potentials put them, and those tagged 2 moved as one body. The undoped stacks' and crystalline oxides' values were calculated beforehand in the DFT code, with the same PAW files. A threshold shift is the vacuum step of a blank, which is the same stack with a layer of HfO₂, less this stack's.", "check_against_measurements": "This method missed its check: for six elements, differences between mean shifts were 0.32 V off, where 0.25 was allowed and predicting no change gives 0.44. That supports a large change's direction, and not its size. The other quantities are unchecked. No measured shift was compared for Be. No measured shift was compared for Cs.", "limits": "There is no silicon channel, gate metal or fixed charge, and the layer was put at the interface by hand. The potentials have no explicit long-range electrostatics. PET-MAD's energies favour large dipoles more than r²SCAN's do, so it probably exaggerates differences between layers. The slab's free faces can set its gap. The melt's height is fixed by an assumed volume for each oxide, which the added thickness mostly repeats.", "note": "This is one small glass. Its step scatters from glass to glass by 0.6 to 1.2 V, depending on the layer, so only the mean of many is a prediction. A state's shares are as the DFT code divides it among the atoms, and another division would give other shares.", "zero_of_the_shifts": "The blank only adds HfO₂ to HfO₂, which should shift nothing, yet its vacuum step lies 0.26 ± 0.05 V from that of the stack with no layer, for an unknown cause. So the zero of these shifts is unsure by about that much, and those from the blank were mostly more negative than the measured ones.", "threshold_shift_of_all_cells_V": {"mean": -1.373, "standard_error": 0.101, "cells": 124, "mean_from_the_stack_with_no_layer": -1.105}, "r2SCAN": {"vacuum_step_hafnia_less_silica_eV": -0.533, "slab_gap_eV": 4.276, "highest_filled_state_shares": {"O": 0.94, "Si": 0.0, "Hf": 0.05, "Cs": 0.0, "Be": 0.01}, "lowest_empty_state_shares": {"O": 0.39, "Si": 0.0, "Hf": 0.61, "Cs": 0.0, "Be": 0.0}, "threshold_shift_V": -1.051, "largest_force_left_eV_per_angstrom": 0.07, "dopants": {"Be": {"effective_coordination_number": 2.95, "oxygen_bond_angstrom": 1.544, "share_of_its_oxygens_on_Si": 0.2, "share_of_its_oxygens_on_Hf": 0.6}, "Cs": {"effective_coordination_number": 6.44, "oxygen_bond_angstrom": 3.173, "share_of_its_oxygens_on_Si": 0.48, "share_of_its_oxygens_on_Hf": 0.48}}, "Si_O_Si_bridges": 46, "oxygens_on_one_Si": 4, "O_O_bonds": 0}, "structure_from_the_learned_potentials": {"cell_angstrom": [10.5, 10.5, 29.0], "elements": "O O Si O O O O Si O O O Si O O O Si O Si Si O O O O O O O Si O Si Si O O O Si O O Si O Si O Si O O O O Si O O Si O Si O O O O Si O O Si O O Si Si O O Si Si O Si Si O O O Hf O Hf O Hf Hf Hf Hf Hf O O O O O Hf O O O O O O O Hf O Hf O Hf O Hf O O Hf O Hf O Hf O O O Hf O O O O Hf O O O O O Hf O Hf Hf O O O Hf O Hf O O O O Hf O Hf O O O O O Cs Cs O Be O Be Be O Be Cs O O Cs", "tags": "01110110011110011111010011011001010100000110011000001100011110110000110111122212122222121112121122212221112212111122212212121121121111112222212111111111111111", "positions_angstrom": [[8.967, 6.445, 8.267], [10.076, 0.064, 13.031], [1.326, 3.158, 11.823], [5.069, 6.699, 9.879], [9.405, 0.626, 8.153], [3.714, 3.889, 16.406], [9.352, 5.112, 10.43], [9.169, 3.607, 6.398], [5.308, 5.463, 5.439], [0.774, 4.335, 16.151], [7.89, 9.164, 12.738], [7.012, 8.515, 11.51], [6.214, 9.603, 10.579], [7.286, 8.563, 8.031], [1.901, 3.538, 7.68], [0.749, 0.319, 11.973], [8.344, 0.669, 10.496], [2.033, 4.338, 9.054], [9.522, 0.002, 9.598], [2.741, 9.418, 9.694], [4.008, 9.13, 7.52], [3.602, 4.736, 9.245], [6.119, 5.39, 7.872], [0.86, 5.498, 8.94], [4.058, 10.429, 11.6], [7.752, 1.278, 12.985], [3.455, 10.267, 8.515], [7.883, 3.257, 11.271], [3.008, 9.236, 11.271], [6.698, 5.622, 6.32], [3.082, 10.198, 5.358], [0.347, 0.415, 10.42], [2.336, 0.606, 7.691], [8.528, 10.465, 13.571], [7.866, 4.524, 5.973], [1.623, 1.633, 12.332], [9.377, 0.523, 6.526], [7.292, 7.122, 5.964], [1.704, 3.716, 6.077], [3.676, 7.601, 5.224], [1.979, 0.696, 6.097], [1.693, 9.51, 12.168], [5.926, 7.56, 12.232], [3.804, 6.419, 7.404], [4.608, 0.813, 9.038], [3.598, 4.675, 13.337], [5.966, 1.676, 11.076], [8.884, 2.026, 6.074], [8.414, 7.812, 8.941], [9.402, 3.874, 7.983], [4.685, 5.792, 8.595], [0.396, 0.261, 5.949], [1.64, 3.325, 10.252], [2.192, 4.201, 12.652], [2.661, 4.949, 5.515], [9.754, 5.168, 8.888], [0.123, 4.007, 5.716], [10.282, 3.395, 12.19], [7.536, 1.725, 11.435], [3.403, 7.724, 11.636], [7.82, 7.588, 10.453], [7.172, 8.71, 6.397], [8.975, 4.338, 11.805], [4.382, 3.436, 13.947], [8.358, 9.813, 6.028], [4.127, 9.036, 5.903], [3.829, 6.07, 5.821], [2.122, 2.226, 5.521], [4.727, 6.786, 11.469], [5.217, 0.385, 10.54], [5.762, 9.239, 5.731], [9.578, 8.903, 9.315], [9.016, 4.15, 18.173], [7.326, 2.947, 18.565], [0.091, 1.795, 19.429], [3.892, 9.377, 22.241], [0.39, 5.496, 23.721], [2.139, 1.541, 23.344], [3.718, 8.486, 18.412], [7.387, 4.133, 22.251], [5.764, 5.663, 19.679], [2.14, 6.793, 23.349], [9.13, 5.543, 21.769], [7.392, 7.941, 23.776], [9.128, 0.292, 21.758], [0.39, 7.939, 23.772], [4.028, 9.544, 20.152], [0.389, 4.13, 22.246], [7.353, 9.67, 20.007], [1.915, 7.613, 19.139], [2.12, 2.196, 18.056], [5.642, 8.263, 21.96], [4.513, 1.42, 15.768], [2.139, 5.542, 21.766], [0.451, 4.637, 20.0], [0.5, 8.455, 17.941], [7.387, 2.688, 23.773], [7.389, 9.379, 22.241], [9.136, 3.017, 21.957], [8.984, 5.659, 19.608], [9.139, 8.263, 21.957], [0.388, 9.378, 22.242], [7.384, 0.246, 23.715], [1.229, 7.416, 16.374], [2.547, 5.788, 16.28], [9.85, 7.011, 18.546], [9.135, 1.542, 23.343], [5.638, 3.016, 21.96], [1.921, 0.705, 19.549], [5.641, 5.545, 21.767], [10.284, 1.883, 16.166], [5.599, 1.849, 18.04], [0.512, 3.448, 18.172], [5.132, 9.911, 17.77], [3.891, 0.243, 23.714], [2.141, 3.013, 21.954], [0.39, 2.686, 23.766], [9.006, 0.321, 19.451], [5.637, 0.293, 21.756], [3.89, 7.938, 23.771], [7.385, 4.325, 20.196], [2.14, 8.263, 21.957], [5.77, 4.341, 18.176], [5.641, 6.792, 23.354], [3.922, 7.043, 17.013], [3.926, 3.174, 18.327], [5.637, 1.539, 23.344], [7.302, 6.729, 19.231], [3.89, 4.343, 20.092], [0.381, 0.246, 23.714], [5.608, 0.394, 19.659], [2.202, 9.866, 18.036], [2.38, 5.854, 19.804], [8.277, 1.4, 17.687], [9.669, 9.934, 17.587], [0.309, 9.728, 20.02], [7.386, 5.496, 23.731], [9.138, 6.793, 23.353], [3.886, 2.685, 23.773], [3.89, 4.13, 22.248], [2.137, 0.29, 21.761], [7.333, 1.673, 20.038], [3.889, 5.495, 23.723], [2.208, 4.792, 18.158], [3.085, 5.805, 14.377], [7.229, 7.995, 16.497], [0.248, 7.005, 13.426], [8.528, 10.448, 15.155], [0.258, 3.102, 15.594], [4.197, 6.899, 19.7], [4.178, 2.849, 15.358], [5.105, 0.782, 16.958], [4.487, 5.368, 12.155], [9.201, 0.689, 16.539], [7.23, 3.609, 14.906], [3.817, 1.57, 19.766], [8.569, 5.214, 13.025], [2.126, 0.024, 15.17]]}, "structure_after_r2SCAN": {"cell_angstrom": [10.5, 10.5, 29.0], "elements": "O O Si O O O O Si O O O Si O O O Si O Si Si O O O O O O O Si O Si Si O O O Si O O Si O Si O Si O O O O Si O O Si O Si O O O O Si O O Si O O Si Si O O Si Si O Si Si O O O Hf O Hf O Hf Hf Hf Hf Hf O O O O O Hf O O O O O O O Hf O Hf O Hf O Hf O O Hf O Hf O Hf O O O Hf O O O O Hf O O O O O Hf O Hf Hf O O O Hf O Hf O O O O Hf O Hf O O O O O Cs Cs O Be O Be Be O Be Cs O O Cs", "tags": "01110110011110011111010011011001010100000110011000001100011110110000110111122212122222121112121122212221112212111122212212121121121111112222212111111111111111", "positions_angstrom": [[8.967, 6.445, 8.267], [10.067, 0.061, 12.991], [1.301, 3.133, 11.792], [5.05, 6.715, 9.865], [9.405, 0.626, 8.153], [3.788, 3.805, 16.325], [9.344, 5.083, 10.422], [9.169, 3.607, 6.398], [5.308, 5.463, 5.439], [0.845, 4.223, 16.085], [7.898, 9.152, 12.692], [7.002, 8.494, 11.492], [6.222, 9.593, 10.559], [7.286, 8.563, 8.031], [1.901, 3.538, 7.68], [0.748, 0.319, 11.952], [8.336, 0.724, 10.485], [2.031, 4.334, 9.055], [9.506, 0.023, 9.608], [2.741, 9.404, 9.681], [4.008, 9.13, 7.52], [3.599, 4.734, 9.235], [6.119, 5.39, 7.872], [0.86, 5.498, 8.94], [4.066, 10.397, 11.595], [7.736, 1.255, 12.989], [3.455, 10.267, 8.515], [7.809, 3.292, 11.331], [3.006, 9.218, 11.257], [6.698, 5.622, 6.32], [3.082, 10.198, 5.358], [0.348, 0.431, 10.399], [2.336, 0.606, 7.691], [8.529, 10.438, 13.546], [7.866, 4.524, 5.973], [1.638, 1.622, 12.311], [9.377, 0.523, 6.526], [7.292, 7.122, 5.964], [1.704, 3.716, 6.077], [3.676, 7.601, 5.224], [1.979, 0.696, 6.097], [1.679, 9.499, 12.13], [5.917, 7.538, 12.217], [3.804, 6.419, 7.404], [4.608, 0.813, 9.038], [3.567, 4.619, 13.269], [5.949, 1.668, 11.082], [8.884, 2.026, 6.074], [8.414, 7.812, 8.941], [9.402, 3.874, 7.983], [4.685, 5.792, 8.595], [0.396, 0.261, 5.949], [1.629, 3.296, 10.222], [2.13, 4.231, 12.59], [2.661, 4.949, 5.515], [9.754, 5.168, 8.888], [0.123, 4.007, 5.716], [10.242, 3.31, 12.119], [7.512, 1.742, 11.454], [3.393, 7.707, 11.634], [7.798, 7.556, 10.434], [7.172, 8.71, 6.397], [8.972, 4.325, 11.809], [4.297, 3.328, 13.835], [8.358, 9.813, 6.028], [4.127, 9.036, 5.903], [3.829, 6.07, 5.821], [2.122, 2.226, 5.521], [4.715, 6.764, 11.46], [5.217, 0.373, 10.538], [5.762, 9.239, 5.731], [9.553, 8.917, 9.344], [9.098, 4.049, 18.101], [7.407, 2.841, 18.495], [0.176, 1.695, 19.368], [3.972, 9.277, 22.165], [0.471, 5.396, 23.645], [2.219, 1.441, 23.268], [3.8, 8.389, 18.34], [7.468, 4.033, 22.175], [5.846, 5.552, 19.609], [2.22, 6.693, 23.273], [9.21, 5.443, 21.693], [7.472, 7.841, 23.7], [9.208, 0.193, 21.682], [0.47, 7.839, 23.696], [4.117, 9.443, 20.074], [0.47, 4.03, 22.17], [7.434, 9.572, 19.918], [2.007, 7.518, 19.074], [2.195, 2.101, 17.989], [5.723, 8.163, 21.884], [4.554, 1.334, 15.698], [2.219, 5.442, 21.69], [0.534, 4.536, 19.926], [0.575, 8.355, 17.895], [7.468, 2.588, 23.698], [7.47, 9.279, 22.165], [9.216, 2.917, 21.881], [9.061, 5.549, 19.541], [9.219, 8.163, 21.881], [0.469, 9.278, 22.167], [7.464, 0.146, 23.639], [1.262, 7.315, 16.314], [2.604, 5.712, 16.23], [9.918, 6.929, 18.517], [9.216, 1.442, 23.267], [5.718, 2.916, 21.884], [2.008, 0.603, 19.468], [5.721, 5.445, 21.692], [10.342, 1.756, 16.059], [5.691, 1.746, 17.954], [0.594, 3.352, 18.114], [5.205, 9.814, 17.679], [3.971, 0.143, 23.638], [2.222, 2.914, 21.878], [0.47, 2.586, 23.691], [9.094, 0.227, 19.384], [5.717, 0.194, 21.68], [3.97, 7.838, 23.696], [7.462, 4.218, 20.121], [2.22, 8.163, 21.881], [5.855, 4.243, 18.091], [5.722, 6.692, 23.278], [3.984, 6.962, 16.925], [4.009, 3.076, 18.243], [5.718, 1.439, 23.268], [7.381, 6.619, 19.172], [3.971, 4.242, 20.012], [0.462, 0.146, 23.638], [5.702, 0.285, 19.577], [2.282, 9.768, 17.957], [2.465, 5.755, 19.733], [8.365, 1.301, 17.63], [9.763, 9.84, 17.512], [0.393, 9.63, 19.946], [7.467, 5.396, 23.655], [9.219, 6.694, 23.277], [3.967, 2.586, 23.698], [3.97, 4.03, 22.172], [2.217, 0.191, 21.685], [7.414, 1.578, 19.976], [3.97, 5.396, 23.647], [2.285, 4.699, 18.087], [3.129, 5.762, 14.322], [7.349, 7.944, 16.49], [0.323, 6.996, 13.378], [8.539, 10.364, 15.123], [0.305, 2.994, 15.543], [4.288, 6.79, 19.594], [4.179, 2.746, 15.266], [5.18, 0.688, 16.874], [4.475, 5.325, 12.1], [9.272, 0.596, 16.48], [7.141, 3.673, 14.874], [3.906, 1.474, 19.673], [8.64, 5.224, 13.036], [2.218, -0.125, 15.106]]}, "run_times": ["melt and quench of 2 cells with the learned potential PET-MAD, 64 runs (158 atoms): 2,095 to 4,221 s each on 4 vCPUs (AMD EPYC, Intel Xeon).", "r²SCAN relaxation, 125 runs (158 atoms): 93 to 1,151 s each on 16 vCPUs (AMD EPYC, Intel Xeon).", "HSE06 single point, 4 runs (158 atoms): 336 to 896 s each on 16 vCPUs (AMD EPYC, Intel Xeon)."]}